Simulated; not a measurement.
{"formula": "Lu2ZrO5", "space_group": "Cmcm", "property": "point defect", "of": {"defect": "interstitial H"}, "method": {"name": "HSE06 supercell at one k-point, with the atoms held where r²SCAN left them after a search in PBEsol, and corrected for its size", "program": "VASP 6.6.1, with our DFT code for the band gap and the permittivities, and pydefect 0.10.1 for the correction", "known_error": "Hydrogen's levels were 0.09 eV from measured ones on average in eight semiconductors, though in wide gaps it came out deep where a shallow state is also seen."}, "notes": ["Charges from +1 to −3 were calculated, in a supercell of 80 atoms whose images lie 10.8 Å apart. There, at one mean-value k-point, away from Γ, VASP relaxed 18 defect structures with PBEsol, and then, with r²SCAN, the best at each charge that the defect held. A relaxation stops, often at its first step in the second functional, once it is predicted to gain under 4 meV more in the first or 8 meV in the second, and that gain is counted. One that runs out of steps may have up to 50 meV left. The size correction (after Kumagai and Oba) uses a static permittivity of 9.3 to 15.4 by axis.", "The study in r²SCAN has these doubts. A charge more negative than −1 would be unusual for this defect, and isn't counted. Its last electrons may be trapped on the host's atoms beside it. Whether a charge more negative than −1 is stable isn't known, since that turns on an energy that this method can't give. The hybrid ran only on its structures, so a level beside a charge of −3 isn't settled here either.", "Only its likeliest places were calculated, so a lower one may have been missed. Only the nearest neighbours are listed, so longer bonds may be left out.", "The remaining notes are on the crystal's structure and ground state.", "The gap in r²SCAN is typically 20 to 30% too narrow, by our tests."], "caution": "Some of these results are doubtful; see the notes after them.", "values": {"host_band_gap_eV": 5.8, "stable_charges": [1, -1], "further_charges_may_be_stable": true, "transition_levels": [{"charges": "+1/-1", "above_valence_band_eV": 4.04, "below_conduction_band_eV": 1.76}]}, "structure": {"cell": {"a": 4.059, "b": 10.937, "c": 10.772}, "sites": [["Lu", "8f", 0, 0.1397, 0.0641], ["Zr", "4c", 0, 0.8201, 0.25], ["O", "4c", 0, 0.2556, 0.25], ["O", "8f", 0, 0.0481, 0.6182], ["O", "8f", 0, 0.2948, 0.5828]], "relaxed_in": "r²SCAN", "starting_structure": "a calculated one, made by putting other elements into a structure from the Materials Project or the Crystallography Open Database and relaxing it with the learned potential PET-OMat"}, "ground_state": {"method": "r²SCAN", "program": "our DFT code", "energy_above_hull_meV_per_atom": 37, "magnetic_order": "none"}, "notes_on_the_results": {"notes": ["VASP then ran HSE06 on five of the defect's structures and on the perfect cell, with the atoms held. Those are the states that were stable in r²SCAN or might become so, and the hybrid hasn't tested any other charge. The valence-band top is the perfect cell's highest level, moved by r²SCAN's step from its k-point to the true top, and the gap of 5.8 eV is HSE06's by our DFT code.", "As the Fermi level rises through the gap, the defect's charge goes from +1 to −1. (+1/−1) lies 4.04 eV above the valence-band top and 1.76 eV below the conduction-band bottom. It takes more than one electron at once (negative U), and there the charge 0 lies 0.84 eV higher.", "Counting from the valence-band top, the study from r²SCAN's energies, in the same gap, has (+1/−1) at 3.89 eV; (−1/−3) at 5.74 eV. Not all of that study's levels are settled.", "At a charge of +1, it has 1 O at 0.98 Å. At a charge of −1, it has 2 Zr at 2.09 to 2.13 Å and 1 O at 2.27 Å.", "HSE06 often makes so wide a gap too narrow, by a few tenths of an eV or, in the widest, by over 2 eV, so levels may lie further from one edge or both than is given, and one just inside the true gap may be missed."]}, "run_times": {"this_property": ["Our DFT code, r²SCAN single point (16 atoms, 48 k-points): 6 s on 4 vCPUs (AMD EPYC 9R45).", "Our DFT code, HSE06 single point with band energies (16 atoms, 24 k-points, bands at 3 k-points): 78 s on 16 vCPUs (AMD EPYC).", "Our DFT code, r²SCAN single point with band energies (16 atoms, 96 k-points, bands at 4 k-points): 17 s on 4 vCPUs (AMD EPYC).", "Our DFT code, r²SCAN DFPT Γ-point phonons, permittivity and Born charges with their ground state (16 atoms, 48 k-points, further k-points of its own for the field's response): 3.4 min on 4 vCPUs (Intel Xeon Platinum 8488C).", "pydefect, finite-size charge corrections, 24 runs: 2 to 3 s each on 4 vCPUs (AMD EPYC), summing to 64 s.", "Its runs, timed or not, include those on the perfect crystal, and the semilocal search for the defect's structures."]}}